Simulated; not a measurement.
{"formula": "TlSrSeCl", "space_group": "R3m", "property": "electric field gradients and quadrupole couplings", "method": {"name": "r²SCAN+rVV10", "program": "dft", "known_error": "In our tests on 74 crystals, 83 quadrupole couplings of various elements lay typically 10% from the measured ones, and within 25% four times in five, though small ones can be far off."}, "notes": ["The gradients are for atoms at rest. Vzz is the tensor's principal value of largest size. A coupling is the size of eQVzz/h, for the isotope's tabulated quadrupole moment Q (Stone, IAEA, INDC(NDS)-0833, 2021).", "Spin–orbit coupling is left out, which can move the gradients at and beside Tl. In our tests it moved some heavy elements' by next to nothing, and Bi's in Bi₂Se₃ by over half.", "We haven't compared a gradient at Tl with measurement, so the known error doesn't cover it.", "The remaining notes are on the crystal's structure and ground state.", "Without spin–orbit coupling, the gap in r²SCAN+rVV10 of a halide of Tl or Pb is typically about 10% too narrow.", "With spin–orbit coupling a gap in r²SCAN+rVV10 is usually too narrow, so it needn't be nearer the real one than the gap without."], "structure": {"cell": {"a": 4.361, "c": 23.339}, "sites": [["Tl", "3a", 0, 0, 0], ["Sr", "3a", 0, 0, 0.1821], ["Se", "3a", 0, 0, 0.5895], ["Cl", "3a", 0, 0, 0.7833]], "relaxed_in": "r²SCAN+rVV10", "starting_structure": "a calculated one from the Alexandria database"}, "values": {"sites": {"Tl": {"Vzz_1e21_V_per_m2": -6.33, "asymmetry": 0.0}, "Sr": {"Vzz_1e21_V_per_m2": 1.84, "asymmetry": 0.0, "isotope": "87Sr", "quadrupole_coupling_size_MHz": 13.6, "highest_NQR_line_MHz": 2.27}, "Se": {"Vzz_1e21_V_per_m2": 0.44, "asymmetry": 0.0}, "Cl": {"Vzz_1e21_V_per_m2": -1.08, "asymmetry": 0.0, "Vzz_axis": "along c", "isotope": "35Cl", "quadrupole_coupling_size_MHz": 2.14, "highest_NQR_line_MHz": 1.07}}}, "ground_state": {"method": "r²SCAN+rVV10", "program": "dft", "energy_above_hull_meV_per_atom": 47, "magnetic_order": "none"}, "notes_on_the_results": {"notes": ["By Löwdin's projections, Cl's p orbital along the axis of Vzz holds 1.83 electrons, and the two across it 1.82 each on average. These counts move charge from anions to cations, so they compare only between sites with like neighbours, and to about 0.03 electron. In our tests an imbalance of under 0.2 electron followed the gradient poorly."]}, "run_times": {"this_property": ["r²SCAN+rVV10 single point with electric field gradients (4 atoms, 338 k-points): 15 s on 4 vCPUs (Intel Xeon).", "r²SCAN+rVV10 single point (4 atoms, 338 k-points): 26 s on 4 vCPUs (Intel Xeon).", "Together these used 2.7 vCPU-minutes."]}}